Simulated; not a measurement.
{"formula": "GaZrMoO6", "space_group": "P4_2nm", "property": "lattice thermal conductivity", "of": {"temperature_K": 600}, "method": {"name": "the phonons' Boltzmann equation with three-phonon, four-phonon and isotope scattering but none by spins, and wave-like tunnelling between branches, on forces from r²SCAN+U", "program": "The DFT code, phono3py 4.13 and FourPhonon 1.3, with our own scripts for the force constants", "known_error": "In our tests near 300 K, some in PBEsol, crystals that were too anharmonic for this method or had imaginary modes came out at 0.3 to 4 times the measured value."}, "notes": ["The crystal is taken as perfectly ordered, and any mixing of its elements on one kind of site, as in a solid solution, would usually lower the conductivity, and greatly if their masses differ widely.", "The forces are those of the antiferromagnetic state that was calculated, at 0 K. Heat that the spins carry is left out, and so is their scattering of phonons. That scattering would lower the lattice's part, above all where the spins are disordered. In our test at 300 K, MnF₂, MnO and MnTe, and NiO and Fe₂O₃ with a U, came out at 0.7 to 1.4 times their measured conductivities, but Cr₂O₃ at 3.4 times.", "Wavevectors q are in the reciprocal axes of the conventional cell.", "The remaining notes are on the crystal's structure and ground state.", "The gap in r²SCAN+U may be too narrow, but a U on Mo or W can also open a gap in a crystal that is really a metal.", "r²SCAN+U can choose the wrong magnetic order, or give one to a crystal that really has none.", "A U can give moments to a compound with one d electron that really has none, as it does the metal SrVO₃, and VO₂, whose ions really pair."], "caution": "Some of these results are doubtful; see the notes after them.", "structure": {"cell": {"a": 4.663, "c": 9.373}, "sites": [["Ga", "2a", 0, 0, 0], ["Zr", "2a", 0, 0, 0.3385], ["Mo", "2a", 0, 0, 0.6686], ["O", "4c", 0.1868, 0.1868, 0.833], ["O", "4c", 0.2026, 0.2026, 0.5049], ["O", "4c", 0.2088, 0.2088, 0.1598]], "relaxed_in": "r²SCAN+U (U = 2.7 eV on Mo)", "starting_structure": "a calculated one from the Alexandria database"}, "values": {"conductivity_W_per_m_K": null}, "ground_state": {"method": "r²SCAN+U", "program": "dft", "energy_above_hull_meV_per_atom": 61, "magnetic_order": "antiferromagnetic"}, "notes_on_the_results": {"notes": ["The conductivity isn't settled, since at 600 K the calculated widths of its phonons are on average 8.4% of their frequencies, and we trust this perturbation theory only up to 8%. The fitted force constants give no imaginary phonon.", "The solution itself came to 2.83 W/(m K), as a mean over directions. That and the figures below may be far off, and count as no values. In our tests, crystals that were too anharmonic mostly came out at 0.4 to 0.9 times their measured conductivities, but CuI at 4 times. The force constants were fitted to the forces in 78 randomly displaced supercells, with Born charges found by perturbation theory with PBEsol+U, on the crystal as relaxed in that, with a U of 4.38 eV on Mo.", "By direction, the solution came to 2.85 W/(m K) in the plane of a and b, and 2.79 along c.", "The heat capacity is 3.38 MJ/(m³ K). In displacements as large as classical thermal motion's, the cubic forces are 20% of the harmonic ones. The strongest bonds set that figure, which says little of a loosely held atom. Over all the modes, most of which carry little heat, the phonons' widths are on average 8.4% of their frequencies. Four-phonon collisions make 18% of the scattering of those that carry the heat.", "Half of the heat is carried by phonons below 95 cm⁻¹, and nine tenths below 249, in a spectrum that reaches 816. Half is carried by free paths of over 3.1 nm, in modes that hold 1.7% of the heat capacity. Half is carried by phonons that are faster than 3.5 km/s, and half by those that live longer than 0.89 ps. These medians follow whichever modes still carry the heat, so more scattering can raise them.", "By frequency, in steps of 50 cm⁻¹ from zero, the shares of the heat are 14, 38, 18, 12, 8, 3, 2 and 1%, with 4% above 400. By branch, counted from the lowest at each wavevector, the first 6 carry 18, 13, 16, 9, 5 and 3%, and the other 48 together 36%.", "These are the 8 modes with the largest shares of the heat on this mesh of 405 wavevectors, each with its number of equivalent wavevectors, its frequency, speed and lifetime, and their joint share: branch 3 at q = (0, 0, 1/5), ×2, 59 cm⁻¹, 8.2 km/s, 8.8 ps, 5.6%; branch 1 at q = (1/9, 0, 0), ×4, 34 cm⁻¹, 4.0 km/s, 15 ps, 5.5%; branch 3 at q = (1/9, 0, 0), ×4, 56 cm⁻¹, 6.9 km/s, 4.1 ps, 4.3%; branch 4 at q = (1/9, 0, 1/5), ×8, 82 cm⁻¹, 7.5 km/s, 1.9 ps, 3.9%; branch 2 at q = (1/9, 0, 0), ×4, 45 cm⁻¹, 5.4 km/s, 3.5 ps, 2.4%; branch 2 at q = (1/9, 1/9, 0), ×4, 46 cm⁻¹, 3.6 km/s, 8.0 ps, 2.0%; branch 1 at q = (1/9, 0, 1/5), ×8, 40 cm⁻¹, 3.5 km/s, 4.4 ps, 2.0%; branch 5 at q = (1/9, 1/9, 1/5), ×8, 107 cm⁻¹, 6.7 km/s, 1.2 ps, 1.8%. The modes nearest Γ also stand for the longer waves that the mesh misses, so their shares, and those of the lowest frequencies, depend on the mesh. The four-phonon rates are sampled at random, so the lifetime and share of a mode that is scattered mostly that way can be far off.", "It would be 16% higher without four-phonon scattering, the same with one isotope of each element, and 1% lower by relaxation times, which treat every collision as resisting the flow. Tunnelling between modes gives 39% of it, or 1.1 W/(m K), which is left out of the shares of the heat above. Our own correction for the longest sound waves, which phono3py's mesh samples poorly, gives 8% of the conductivity. In grains of 100 nm, whose walls scatter every phonon, it is 2.63 W/(m K), or 93% as much. That includes 1.1 W/(m K) of tunnelling, which was calculated again with the walls' scattering added to the modes' widths. Of the heat in those grains, tunnelling aside, half is carried below 108 cm⁻¹ and nine tenths below 262, and the lowest three branches carry 43%. With tunnelling, the conductivity within such a grain is 2.66 W/(m K) along a, 2.66 along b and 2.58 along c. Tunnelling isn't calculated again for the mean values without four-phonon scattering and with one isotope of each element, but is held at 1.1 W/(m K).", "By the fitted force constants, the lowest optical mode at Γ is 61 cm⁻¹, moving the atoms mostly perpendicular to c, with 63% of its kinetic energy on Zr, 23% on Mo and 13% on O; and the lowest mode of the waves that double the cell, at Z, is 44 cm⁻¹, moving the atoms mostly perpendicular to c, with 56% of its kinetic energy on Zr, 22% on Mo and 17% on Ga. A mode can be low because its atoms are heavy, so these shares needn't show which atom is held most loosely.", "At 600 K its phonons are strongly damped. Heat then also shifts their frequencies, which is left out, and can change the value by a third or more.", "A separate calculation of its harmonic spectrum, by frozen waves, found no imaginary mode at its own wavevectors."]}, "run_times": {"this_property": ["Drawing of randomly displaced supercells: 2 s on 4 vCPUs (Intel Xeon).", "r²SCAN+U single point, 82 runs (spin-polarised): from 12 s (54 atoms, 6 k-points) to 1.8 min (90 atoms, 2×2×2 k-mesh) on 16 vCPUs, summing to 55 min.", "PBEsol+U single point, 5 runs (18 atoms, spin-polarised): from 7 s (32 k-points, light settings) to 35 s (192 k-points) on 4 vCPUs, summing to 70 s.", "PBEsol+U search for the lowest filling of the orbitals, 2 runs (18 atoms, 16 k-points, spin-polarised, light settings): 5 to 31 s each on 4 vCPUs (AMD EPYC).", "PBEsol+U relaxation (18 atoms, 75 k-points, spin-polarised, 6 steps): 10 s on 16 vCPUs (AMD EPYC).", "PBEsol+U single point with band energies, 3 runs (18 atoms, 192 k-points, spin-polarised): from 18 s (bands at 20 k-points) to 30 s (bands at 87 k-points) on 16 vCPUs, summing to 73 s.", "PBEsol+U DFPT permittivity and Born charges with their ground state (18 atoms, 64 k-points, further k-points of its own for the field's response, spin-polarised): 67 s on 16 vCPUs (Intel Xeon).", "phono3py and FourPhonon, phonon Boltzmann transport with three-phonon scattering and randomly sampled four-phonon processes, after a fit of force constants to given forces (18 atoms, 405 three-phonon q-points): 2.8 min on 16 vCPUs (AMD EPYC).", "Together these used 16 vCPU-hours."]}}